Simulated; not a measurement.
{"formula": "FeGaCm3S7", "space_group": "P6_3", "property": "electric field gradients and quadrupole couplings", "method": {"name": "r²SCAN", "program": "dft", "known_error": "In our tests on 74 crystals, none a known magnet or with a U, 83 quadrupole couplings lay typically 10% from the measured ones, but small ones can be far off, and in four salts with nearly degenerate d orbitals Fe's Mössbauer splittings were mostly 1.6 to 3 times too large."}, "notes": ["The gradients are for atoms at rest. Vzz is the tensor's principal value of largest size. A coupling is the size of eQVzz/h, for the isotope's tabulated quadrupole moment Q (Stone, IAEA, INDC(NDS)-0833, 2021). A site's number counts its element's sites in the structure's order.", "Spin–orbit coupling is left out, which can move the gradients at and beside Cm. In our tests it moved some heavy elements' by next to nothing, and Bi's in Bi₂Se₃ by over half.", "The remaining notes are on the crystal's structure and ground state.", "Nearly all the compounds of Cm from which the hull is built are copies of like elements' compounds, so a missing competing phase is likelier than usual.", "r²SCAN can choose the wrong magnetic order, or give one to a crystal that really has none."], "caution": "The crystal's structure or ground state is in some doubt; see the notes after the results.", "values": {"sites": {"Fe": {"Vzz_1e21_V_per_m2": 15.3, "asymmetry": 0.24}, "Ga": {"Vzz_1e21_V_per_m2": -0.3, "asymmetry": 0.19, "isotope": "69Ga", "quadrupole_coupling_size_MHz": 1.25, "highest_NQR_line_MHz": 0.628}, "Cm": {"Vzz_1e21_V_per_m2": null}, "S1": {"Vzz_1e21_V_per_m2": 7.94, "asymmetry": 0.02, "isotope": "33S", "quadrupole_coupling_size_MHz": 13.3, "highest_NQR_line_MHz": 6.66}, "S2": {"Vzz_1e21_V_per_m2": 6.67, "asymmetry": 0.12, "isotope": "33S", "quadrupole_coupling_size_MHz": 11.2, "highest_NQR_line_MHz": 5.61}, "S3": {"Vzz_1e21_V_per_m2": -3.24, "asymmetry": 0.77, "isotope": "33S", "quadrupole_coupling_size_MHz": 5.43, "highest_NQR_line_MHz": 2.97}}}, "structure": {"cell": {"a": 9.789, "c": 6.179}, "sites": [["Fe", "2a", 0, 0, 0], ["Ga", "2b", "1/3", "2/3", 0.1027], ["Cm", "6c", 0.1545, 0.3767, 0.6797], ["S", "2b", "1/3", "2/3", 0.4661], ["S", "6c", 0.0905, 0.5685, 0.9513], ["S", "6c", 0.0999, 0.2345, 0.2604]], "relaxed_in": "r²SCAN", "starting_structure": "a guess, made by putting other elements into another crystal's structure, with its cell estimated from like compounds, by learned potentials and a fit to DFT's volumes"}, "ground_state": {"method": "r²SCAN", "program": "dft", "energy_above_hull_meV_per_atom": 2, "magnetic_order": "antiferromagnetic", "kind_of_order_is_decided_in_this_method": false}, "notes_on_the_results": {"notes": ["In 10²¹ V/m², Vzz comes out as −26.4 (asymmetry 0.49) at Cm. That isn't given as a value, since the f shell may be partly filled, and this calculation can't be relied on for which of its orbitals are filled.", "By Löwdin's projections, Ga's p orbital along the axis of Vzz holds 0.59 electrons, and the two across it 0.57 each on average. These counts move charge from anions to cations, so they compare only between sites with like neighbours, and to about 0.03 electron. In our tests an imbalance of under 0.2 electron followed the gradient poorly.", "The gradients are those of the magnetic state, whose order, uneven filling of the orbitals or slight distortion can give a site a gradient or an asymmetry that the structure's symmetry forbids. Where it makes a site's atoms differ, the largest is given. Vzz runs from −0.30 to +0.28 at Ga, from −26.4 to −24.6 at Cm and from −3.24 to −2.44 at S3. An NQR line leaves out the hyperfine field of that order, which would split it.", "The remaining notes are on the crystal's structure and ground state.", "The magnetic order is undecided, since the states that were compared may fill their orbitals differently.", "In its magnetic order, a distortion strains the crystal by up to 0.3% and shifts atoms by up to 0.03 Å, which is averaged out in the structure that is given.", "Without a U, the gap in r²SCAN of a compound with moments on an open d shell can be several times too narrow."]}, "run_times": {"this_property": ["r²SCAN single point with electric field gradients (48 atoms, 48 k-points, spin-polarised): 31 min on 16 vCPUs (Intel Xeon).", "r²SCAN single point (48 atoms, 48 k-points, spin-polarised): 39 min on 16 vCPUs (Intel Xeon).", "Together these used 19 vCPU-hours."]}}